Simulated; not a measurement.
{"formula": "KMgPO4·6H2O", "space_group": "Pmn2_1", "property": "electronic permittivity and Born charges", "method": {"name": "HSE06 perturbation theory, with the ions held, on the structure from r²SCAN+rVV10", "program": "dft", "known_error": "In our tests of HSE06 on 19 crystals without moments, the electronic permittivity was typically 2% from the measured one, and at worst 35% too low, but no tested crystal was molecular or hydrogen-bonded."}, "notes": ["The indices and the reflectance, at normal incidence, hold well below the gap and above the vibrations, and the polarisability is by Clausius and Mossotti's relation. A single permittivity is a mean over directions, and the single index and the reflectance follow from the mean electronic permittivity. The principal indices are listed lowest first, and the birefringence is their spread.", "Tensors have x along a and y in the plane of a and b, and a Born tensor is that of the atom at its site's listed position, with a row for each direction of the field. An element's sites are numbered in the structure's order.", "The structure's stability wasn't tested in HSE06.", "The remaining notes are on the crystal's structure and ground state.", "The gap in r²SCAN+rVV10 is typically 20 to 30% too narrow, by our tests."], "values": {"electronic_permittivity": 2.18, "refractive_index": 1.48, "principal_refractive_indices": [1.473, 1.477, 1.48], "birefringence": 0.006, "reflectance_below_the_gap": 0.037, "electronic_polarisability_Å3_per_formula_unit": 15.4, "electronic_permittivity_tensor": [[2.18, 0, 0], [0, 2.19, 0], [0, 0, 2.17]], "born_charges_e": [{"site": "K", "mean": 1.19, "tensor": [[1.17, 0, 0], [0, 1.18, -0.05], [0, -0.07, 1.22]]}, {"site": "Mg", "mean": 2.03, "tensor": [[2.07, 0, 0], [0, 2.08, 0.03], [0, -0.03, 1.93]]}, {"site": "H1", "mean": 0.54, "tensor": [[0.38, 0, 0], [0, 0.65, 0.35], [0, 0.35, 0.59]]}, {"site": "H2", "mean": 0.69, "tensor": [[0.31, 0, 0], [0, 0.31, -0.3], [0, -0.2, 1.45]]}, {"site": "H3", "mean": 0.7, "tensor": [[1.28, 0.44, -0.42], [0.31, 0.43, -0.07], [-0.34, -0.1, 0.4]]}, {"site": "H4", "mean": 0.7, "tensor": [[0.33, -0.14, -0.26], [-0.11, 0.42, 0.36], [-0.18, 0.36, 1.33]]}, {"site": "H5", "mean": 0.67, "tensor": [[0.84, 0.4, 0.37], [0.35, 0.56, 0.29], [0.45, 0.4, 0.6]]}, {"site": "H6", "mean": 0.7, "tensor": [[0.89, 0.58, 0.19], [0.69, 0.85, 0.19], [0.16, 0.14, 0.35]]}, {"site": "H7", "mean": 0.7, "tensor": [[0.36, -0.36, 0.06], [-0.31, 1.38, -0.18], [0.04, -0.14, 0.36]]}, {"site": "P", "mean": 3.25, "tensor": [[3.36, 0, 0], [0, 3.29, 0.14], [0, -0.01, 3.11]]}, {"site": "O1", "mean": -1.33, "tensor": [[-1.8, 0, 0], [0, -1.19, -0.04], [0, -0.02, -1.0]]}, {"site": "O2", "mean": -1.68, "tensor": [[-1.44, 0, 0], [0, -1.31, -0.29], [0, -0.32, -2.28]]}, {"site": "O3", "mean": -1.79, "tensor": [[-1.45, 0, 0], [0, -2.34, 0.35], [0, 0.35, -1.57]]}, {"site": "O4", "mean": -1.15, "tensor": [[-0.84, 0, 0], [0, -1.08, 0.05], [0, 0, -1.53]]}, {"site": "O5", "mean": -1.8, "tensor": [[-2.14, 0.43, 0.2], [0.52, -1.77, -0.31], [0.16, -0.34, -1.49]]}, {"site": "O6", "mean": -1.29, "tensor": [[-1.23, -0.07, 0.18], [-0.18, -1.67, -0.02], [0.14, -0.03, -0.98]]}, {"site": "O7", "mean": -1.25, "tensor": [[-1.21, -0.13, 0.26], [-0.11, -1.0, -0.04], [0.26, 0.03, -1.54]]}]}, "structure": {"cell": {"a": 6.814, "b": 6.1, "c": 11.001}, "sites": [["K", "2a", 0, 0.1338, 0.0066], ["Mg", "2a", 0, 0.1191, 0.3537], ["H", "2a", 0, 0.6682, 0.3883], ["H", "2a", 0, 0.7698, 0.5212], ["H", "4b", 0.1181, 0.5018, 0.2352], ["H", "4b", 0.204, 0.2864, 0.5458], ["H", "4b", 0.1757, 0.6782, 0.9251], ["H", "4b", 0.1783, 0.8824, 0.7085], ["H", "4b", 0.2497, 0.1297, 0.7192], ["P", "2a", 0, 0.5002, 0.7277], ["O", "2a", 0, 0.4365, 0.275], ["O", "2a", 0, 0.5179, 0.8669], ["O", "2a", 0, 0.7316, 0.6693], ["O", "2a", 0, 0.8065, 0.4331], ["O", "4b", 0.186, 0.3791, 0.6841], ["O", "4b", 0.206, 0.0241, 0.2286], ["O", "4b", 0.2288, 0.2206, 0.4646]], "relaxed_in": "r²SCAN+rVV10", "starting_structure": "a measured one from the Crystallography Open Database"}, "ground_state": {"method": "r²SCAN+rVV10", "program": "dft", "energy_above_hull_meV_per_atom": 0, "magnetic_order": "none"}, "notes_on_the_results": {"notes": ["Light that passes straight through the layers has indices of 1.473 and 1.477, which differ by 0.004."]}, "run_times": {"this_property": ["HSE06 single point (50 atoms, 8 k-points): 24 s on 16 vCPUs (AMD EPYC).", "HSE06 DFPT permittivity and Born charges with their ground state (50 atoms, 8 k-points, further k-points of its own for the field's response): 3.2 min on 16 vCPUs (Intel Xeon).", "Together these used 58 vCPU-minutes."]}}